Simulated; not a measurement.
{"molecule": "B(vinyl)Cl2", "what": "The cross section and rate for the ionisation of dichloro(vinyl)borane by electrons, with its polarisability, in the gas", "formula": "C2H3BCl2", "ligands": {"vinyl": "vinyl"}, "about": "Each species is calculated as one molecule in vacuum, in its lowest form found. Molecules are chosen to fill series, and some have never been made.", "series": ["The ions of M(vinyl)Cl2, in the gas", "The ions of BCl2X, in the gas", "The ions of B(vinyl)₃₋ₙClₙ, in the gas"], "method": {"structure": "The lowest form found of the neutral, a singlet, from starts that the learned potential OrbMol-v2 proposed. It was relaxed in ωB97X-D3(BJ), in PySCF.", "cross_section": "The binary-encounter-Bethe (BEB) model of Kim and Rudd (Phys. Rev. A 50, 3954), a formula with no fitted constant, on the binding and kinetic energies of Hartree–Fock orbitals from PySCF 2.15.1. Those are in def2-TZVP. The level with the largest share (99%) of the orbital that ωB97X-D3(BJ)'s ion lacks is moved to ωB97M-V's vertical ionisation energy, as is any that lies above that, and the others keep Hartree–Fock's energies, which are often too deep. The rates depend strongly on those levels, so they're rougher than the peak. It's the total over all the ions that a collision gives, but leaves out excitation followed by autoionisation. Orbitals of like energies are listed together. Atoms beyond Ne have that basis uncontracted, and SBKJC core potentials, after Huo and Kim (Chem. Phys. Lett. 319, 576). Ionisation from those cores is left out.", "on_G₀W₀'s_levels": "The same sum, on ωB97X-D3(BJ)'s orbitals in that basis, with their binding energies from PySCF's G₀W₀ (density-fitted, by analytic continuation), and with no level moved. Each estimates a band of the photoelectron spectrum, without spin–orbit coupling, though beyond about 20 eV a real band often breaks up into satellites. Levels that DFT puts deeper than 40 eV only keep DFT's energies, and are marked so. A level's make-up is Löwdin's, in the free atoms' orbitals.", "dipole_and_polarisability": "ωB97M-V without its VV10 term, in PySCF, with all electrons in x2c-TZVPPall and diffuse functions. The polarisability is the electronic part alone, from the dipole in small static fields."}, "checks_against_measurements": ["On 13 measured peak cross sections of main-group molecules (etchants, CO2 and halides of Si, Ga, Ge and Sn), BEB on Hartree–Fock's levels is off by a mean of 1.54 Å² (20.6%), and it misses the limits that were set beforehand (20% in values, 50% in their differences, and 85% of those with the right sign). Its mean signed error is -9.8%, and its largest is 3.71 Å². Its differences between related molecules are 38% off, and 10 of the 11 that are clearly not zero have the right sign. On those 13, BEB on G₀W₀'s levels is off by 22.7%, and misses the limits too. On 7 more (alcohols, oxides of nitrogen and C2H2), which are too few to judge, the two are off by 12.5% and 20.6%, or 16.1% and 19.5% with a rough value for SiMe4.", "The rates, and the cross sections away from the peak, aren't checked.", "On 240 measured photoelectron bands up to 20 eV, of 50 small closed-shell molecules with no metal (matched in order), G₀W₀ is off by a mean of 0.24 eV (1.6%) and at most 1.0 eV, which passes the limit of 3% that was set beforehand. On 58 measured first bands of closed shells, many with heavy atoms, G₀W₀ is off by a mean of 0.15 eV (1.3%) and at most 0.5 eV, which passes the limit of 3% that was set beforehand. Radicals' aren't checked.", "On 16 measured polarisabilities (of hydrides, halides, three metallocenes and OsO4), ωB97M-V is off by a mean of 0.31 Å³ (3.6%), which passes the limit of 6% that was set beforehand, as do its trends. It had no case like this one, so this counts as unchecked."], "vertical_ionisation_energy_eV": {"ωB97M-V": 10.72, "PBE0-D3(BJ)": 10.61, "r²SCAN-D4": 10.51, "B2GP-PLYP-D3(BJ)": 10.77, "CCSD(T)": 10.96}, "Hartree–Fock_orbitals_[binding_eV,kinetic_eV,electrons]": [[10.9, 26.0, 2, "moved to the ionisation energy"], [12.3, 25.6, 2], [12.6, 23.6, 2], [12.6, 28.2, 2], [14.1, 20.7, 2], [14.3, 28.6, 2], [15.1, 27.8, 2], [16.6, 29.4, 2], [17.6, 28.1, 2], [18.8, 27.6, 2], [22.3, 34.5, 2], [28.8, 39.5, 2], [29.9, 15.7, 2], [31.1, 16.7, 2], [209.7, 296.8, 2], [306.1, 435.9, 4]], "BEB_cross_section_Å²": {"12 eV": 0.162, "15 eV": 1.29, "20 eV": 4.05, "30 eV": 8.09, "50 eV": 11.5, "70 eV": 12.1, "100 eV": 11.8, "200 eV": 9.21, "500 eV": 5.34, "1000 eV": 3.22}, "its_peak": {"eV": 73, "Å²": 12.2}, "BEB_rate_coefficient_for_Maxwellian_electrons_m³_per_s": {"kT = 2 eV": {"value": 1.8e-16, "with_the_methods'_highest_and_lowest_ionisation_energies": [1.7e-16, 1.9e-16]}, "kT = 3 eV": {"value": 1.8e-15, "with_the_methods'_highest_and_lowest_ionisation_energies": [1.8e-15, 1.9e-15]}, "kT = 5 eV": {"value": 1.4e-14, "with_the_methods'_highest_and_lowest_ionisation_energies": [1.4e-14, 1.4e-14]}, "kT = 10 eV": {"value": 7.9e-14, "with_the_methods'_highest_and_lowest_ionisation_energies": [7.8e-14, 8e-14]}}, "on_G₀W₀'s_levels": {"G₀W₀_levels_[binding_eV,kinetic_eV,electrons,make-up]": [[10.9, 27.8, 2, "84% C 2p"], [11.7, 26.1, 2, "97% Cl 3p"], [11.9, 28.9, 2, "70% Cl 3p"], [12.1, 24.0, 2, "100% Cl 3p"], [13.4, 28.9, 2, "37% C 2p, 30% H 1s"], [13.5, 20.8, 2, "68% Cl 3p, 21% B 2p"], [14.2, 29.1, 2, "63% Cl 3p"], [15.4, 29.6, 2, "42% C 2p, 30% Cl 3p"], [16.4, 27.4, 2, "37% C 2p, 32% Cl 3p"], [17.3, 27.9, 2, "39% C 2p, 25% Cl 3p"], [20.0, 35.2, 2, "31% C 2s, 26% C 2p"], [24.8, 40.5, 2, "60% C 2s"], [25.4, 15.8, 2, "78% Cl 3s, 20% B 2p"], [26.4, 16.8, 2, "70% Cl 3s"], [189.0, 296.4, 2, "99% B 1s", "DFT's"], [280.0, 435.4, 4, "99% C 1s", "DFT's"]], "BEB_cross_section_Å²": {"12 eV": 0.169, "15 eV": 1.67, "20 eV": 4.82, "30 eV": 9.31, "50 eV": 12.9, "70 eV": 13.5, "100 eV": 13.0, "200 eV": 10.1, "500 eV": 5.79, "1000 eV": 3.48}, "its_peak": {"eV": 70, "Å²": 13.5}, "BEB_rate_coefficient_for_Maxwellian_electrons_m³_per_s": {"kT = 2 eV": 2.3e-16, "kT = 3 eV": 2.2e-15, "kT = 5 eV": 1.7e-14, "kT = 10 eV": 9.2e-14}, "agreement": "Its first level, at 10.92 eV, is 2% above ωB97M-V's vertical ionisation energy without its spin–orbit shift. Its peak is 11% above that on Hartree–Fock's levels, and its rate at kT = 3 eV is 22% above theirs."}, "in_ωB97M-V": {"dipole_moment_D": 1.89, "mean_polarisability_Å³": 10.1}, "atoms_in_ωB97X-D3(BJ)_Å": "B 0.000 0.000 0.000; C 1.400 -1.332 -1.631; C 0.641 -0.264 -1.379; H 1.600 -2.074 -0.864; H 1.845 -1.504 -2.607; H 0.463 0.454 -2.175; Cl -0.983 1.428 0.251; Cl 0.220 -1.094 1.352", "run_times": ["ωB97X-D3(BJ) relaxations of a neutral species, with its vibrations, and its single points in four functionals and with spin–orbit coupling, and its ions at that structure, its Hartree–Fock orbitals and its dipole in small fields, in PySCF (8 atoms): 368 s on 4 vCPUs (AMD EPYC).", "ωB97X-D3(BJ) single points of a neutral and its cation, with the neutral's Hartree–Fock orbitals and G0W0 levels, in PySCF (8 atoms): 50 s on 4 vCPUs (Intel Xeon)."]}